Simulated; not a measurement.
{"formula": "Cs7Np3O6Cl12", "space_group": "I-43d", "property": "a calculation that gave no result", "of": {"calculation": "a slab", "settings": {"faces": 3, "most_electrons": 2100, "hybrid_electrons": 1200, "states": true, "thickness": 12, "hybrid": false}, "face": "(2 1 1)", "cut": "2 of 2"}, "method": {"name": "a slab, for the crystal as relaxed in r²SCAN+rVV10", "program": "dft"}, "notes": ["The remaining notes are on the crystal's structure and ground state.", "A partly filled 5f shell has several states in r²SCAN, and a calculation can end in one that is up to 0.1 eV per atom above the lowest, with another gap and another ranking of the magnetic orders.", "The ground state's moments on neptunium are the spins alone, without the orbital moments that spin–orbit coupling brings. The real moments on neptunium, and their order, may be quite different, or they may vanish.", "r²SCAN+rVV10 can give a metal moments that are too large, or that the real one lacks, and can choose the wrong order."], "caution": "The crystal's structure or ground state is in some doubt; see the notes after the results.", "structure": {"cell": {"a": 14.884}, "sites": [["Cs", "12a", 0.375, 0, 0.25], ["Cs", "16c", 0.1001, 0.1001, 0.1001], ["Np", "12b", 0.875, 0, 0.25], ["O", "24d", 0.7556, 0, 0.25], ["Cl", "48e", 0.0602, 0.4202, 0.8709]], "relaxed_in": "r²SCAN+rVV10", "starting_structure": "a calculated one from the Materials Project"}, "ground_state": {"method": "r²SCAN+rVV10", "program": "dft", "energy_above_hull_meV_per_atom": 0, "magnetic_order": "ferromagnetic", "kind_of_order_is_decided_in_this_method": false}, "notes_on_the_results": {"notes": ["The slab of (2 1 1) gave no values. A run needed more time or memory than it was given.", "The remaining notes are on the crystal's structure and ground state.", "The magnetic order is undecided, since the lowest states are too close to rank with confidence.", "A distortion to a lower symmetry shifts atoms by up to 0.05 Å, which is averaged out in the structure that is given.", "The ground state's Fermi level lies less than 0.1 eV above a gap of about 0.6 eV, with 2 electrons between them for every 56 atoms, and about 0.1 eV below a gap of about 0.3 eV, with 6 holes between them for every 56 atoms. r²SCAN puts the filled 5f levels of neptunium too high and the empty ones too low, which can close a gap, and then makes its magnetic order unreliable. Such salts are usually insulators, so the real crystal may well have a gap."]}, "run_times": {"this_calculation": ["The learned potential PET-OMat, first guess at the structure, which DFT may not use (56 atoms): 10 s on 4 vCPUs (AMD EPYC).", "The learned potential PET-OMat, screening and relaxations of candidate slabs, 6 runs: from 11 s (at most 96 atoms) to 14 min (at most 171 atoms, 6 faces) on 16 vCPUs, summing to 29 min.", "r²SCAN+rVV10 relaxation in a fixed cell (56 atoms, 9 k-points, spin-polarised, cell with vacuum, 12 steps): 2.2 h on 16 vCPUs (AMD EPYC).", "r²SCAN+rVV10 single point, with its SCF unconverged (56 atoms, 25 k-points, spin-polarised, cell with vacuum): 77 min on 32 vCPUs (Intel Xeon).", "r²SCAN+rVV10 single point, 2 runs (56 atoms, spin-polarised): 2.4 h (175 k-points) and 2.6 h (25 k-points, cell with vacuum) on 32 vCPUs.", "r²SCAN+rVV10 relaxation in a fixed cell, with its SCF unconverged, 5 runs (112 atoms, spin-polarised, cell with vacuum): from 43 min to 3.2 h (both of those: 9 k-points) on 32 vCPUs, summing to 10 h.", "r²SCAN+rVV10 relaxation in a fixed cell, out of memory, 5 runs (112 atoms, spin-polarised, cell with vacuum): from 5 s (6 k-points) to 29 s (9 k-points) on 32 vCPUs (Intel Xeon), summing to 53 s.", "r²SCAN+rVV10 relaxation in a fixed cell, unfinished, 2 runs (112 atoms, 6 k-points, spin-polarised, cell with vacuum): 8.9 to 9.2 h each on 32 vCPUs (Intel Xeon).", "Together these used 1154 vCPU-hours."]}}